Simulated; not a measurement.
{"formula": "Cs2U3RuO12", "space_group": "R-3m", "property": "Mössbauer parameters", "of": {"nucleus": "99Ru"}, "method": {"name": "r²SCAN", "program": "dft", "known_error": "In our tests its isomer shifts missed 11 measured ones by 0.06 mm/s on average, of a range of 1.9."}, "notes": ["The parameters are for atoms at rest. Velocities are for the γ ray of 89.4 keV. The coupling is eQVzz, for the excited level's tabulated quadrupole moment Q of +231 mb (Stone, IAEA, INDC(NDS)-0833, 2021).", "The hyperfine field rests on the calculated magnetic order, leaves out its orbital and dipolar parts, which can be as large, and isn't given as a value. In our tests on two oxides, with parallel spins, it was 0.9 and 2.9 times the measured one.", "The isomer shift is against Ru metal, from the density at the nucleus by a straight line that is fitted to the measured shifts of 11 sites. Four of those are complex ions, which we calculated in salts of our own choice. We haven't compared this nucleus's calculated couplings with measured ones.", "Spin–orbit coupling is left out, which can move the gradients at and beside U. In our tests it moved some heavy elements' by next to nothing, and Bi's in Bi₂Se₃ by over half.", "The gradients are those of the magnetic state, whose order, uneven filling of the orbitals or slight distortion can give a site a gradient or an asymmetry that the structure's symmetry forbids.", "The gradient at Ru depends on how its open d shell is filled, which spin–orbit coupling, left out here, can change. In our tests on four salts of Fe with nearly degenerate d orbitals, the splittings were mostly 1.6 to 3 times too large.", "The remaining notes are on the crystal's structure and ground state.", "The magnetic orders were compared without spin–orbit coupling, which is strong on Ru, and can change which is lowest.", "r²SCAN can choose the wrong magnetic order, or give one to a crystal that really has none."], "caution": "The crystal's structure or ground state is in some doubt; see the notes after the results.", "structure": {"cell": {"a": 7.885, "c": 18.05}, "sites": [["Cs", "6c", 0, 0, 0.3717], ["U", "9d", 0.5, 0, 0.5], ["Ru", "3a", 0, 0, 0], ["O", "18h", 0.1191, 0.8809, 0.9385], ["O", "18h", 0.1272, 0.8728, 0.1944]], "relaxed_in": "r²SCAN", "starting_structure": "a calculated one from the Alexandria database"}, "values": {"sites": {"Ru": {"isomer_shift_mm_per_s": -0.21, "quadrupole_coupling_mm_per_s": 0.65, "Vzz_1e21_V_per_m2": 8.42, "asymmetry": 0.01, "Vzz_axis": "towards a neighbouring O", "contact_hyperfine_field_T": null}}}, "ground_state": {"method": "r²SCAN", "program": "dft", "energy_above_hull_meV_per_atom": 16, "magnetic_order": "antiferromagnetic"}, "notes_on_the_results": {"notes": ["At Ru the calculation gives a contact hyperfine field of size 34.9 T.", "By Löwdin's projections, Ru's d orbitals hold 6.11 electrons, and dxy + dx²−y² − (dxz + dyz)/2 − dz² is +0.54, with z along the axis of Vzz. These counts move charge from anions to cations, so they compare only between sites with like neighbours, and to about 0.03 electron. A positive imbalance makes Vzz more positive, but uneven p orbitals, which aren't counted, often outweigh it.", "The remaining notes are on the crystal's structure and ground state.", "In its magnetic order, a distortion strains the crystal by up to 0.3% and shifts atoms by up to 0.08 Å, which is averaged out in the structure that is given.", "The ground state's band edges weren't searched for again with spin–orbit coupling, so its gap with that may be too wide.", "Without a U, the gap in r²SCAN of a compound with moments on an open d shell can be several times too narrow."]}, "run_times": {"this_property": ["r²SCAN single point with electric field gradients (36 atoms, 64 k-points, spin-polarised): 1.8 min on 16 vCPUs (Intel Xeon).", "r²SCAN single point (36 atoms, 64 k-points, spin-polarised): 2.4 min on 16 vCPUs (Intel Xeon).", "Together these used 66 vCPU-minutes."]}}